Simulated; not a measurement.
{"formula": "Na3MnZr2Se6", "space_group": "C2/m", "property": "orbital make-up of the electronic states", "method": {"name": "r²SCAN, with Löwdin's projections of the states", "program": "our DFT code", "known_error": "In our tests on 61 crystals, our DFT code and VASP agreed within 0.05 eV on a centre and 1 point on a share nine times in ten, but another choice of orbitals often changes a share by 10 to 60% of itself, and typically moves a centre by 0.1 eV, or by 0.3 for an early metal's d and 0.7 for a metal's p."}, "notes": ["Our DFT code projects the states on free atoms' orbitals, made orthogonal by Löwdin's method, and our own script averages over energy, so counts and shares are approximate.", "A shell's centre is the mean energy of the middle 80% of its filled states, over all its element's atoms, and its marks are the means around their 10% and 90% points. Its count includes its share of the bonds, so a formally empty shell has one too.", "Energies are from the Fermi level, and states are counted down to −12 eV, or −17 for Zr 4d and Se 4p. A shell may have gaps between its marks, so its centre is a mean and needn't be a level. Weight in a distant band can pull a mark far out, and the centre too.", "Densities of states are of both spins, and are converged to about 5%, except beside narrow peaks and in dips. Those at the Fermi level are averaged over about 0.1 eV, so beside a steep edge they take in its tail.", "The rest of the states lies in shells that aren't named, such as most elements' outer s, or in no orbital, as between the atoms. Most metals' empty p shells aren't projected on, so their neighbours' counts and shares take in part of that weight.", "These states are calculated without spin–orbit coupling, which would split Se 4p.", "The remaining notes are on the crystal's structure and ground state.", "Without a U, r²SCAN can turn an insulating sulfide or selenide with moments into a metal, as r²SCAN did GaV₄S₈ in our tests, though most such metals had no gap in HSE06 either.", "r²SCAN can give a metal moments that are too large, or that the real one lacks, and can choose the wrong order."], "caution": "The crystal's structure or ground state is in some doubt; see the notes after the results.", "values": {"filled_shells": {"Mn 3d": {"electrons_per_atom": 5.3, "centre_eV": -3.9, "lower_mark_eV": -5.1, "upper_mark_eV": -2.0}, "Zr 4d": {"electrons_per_atom": 2.7, "centre_eV": null, "lower_mark_eV": null, "upper_mark_eV": -0.7}, "Se 4p": {"electrons_per_atom": 4.9, "centre_eV": -3.89, "lower_mark_eV": -5.4, "upper_mark_eV": -2.3}}, "states_at_the_fermi_level_per_eV_per_atom": 0.3, "mean_states_per_eV_per_atom_in_ranges_from_the_fermi_level": {"−1.5 to 0 eV": 0.087, "−0.3 to 0 eV": 0.23, "0 to 0.3 eV": 0.49, "0 to 1.5 eV": 0.56}, "shares_at_the_fermi_level_percent": {"Zr 4d": 75, "Se 4p": 12, "Mn 3d": 5, "the rest": 8}, "states_at_the_fermi_level_per_eV_per_atom_of_its_element": {"Mn 3d": 0.19, "Zr 4d": 1.34, "Se 4p": 0.072}}, "structure": {"cell": {"a": 6.749, "b": 11.681, "c": 7.301, "beta": 107.94}, "sites": [["Na", "2a", 0, 0, 0], ["Na", "4g", 0, 0.3337, 0], ["Mn", "2d", 0, 0.5, 0.5], ["Zr", "4h", 0, 0.1666, 0.5], ["Se", "4i", 0.2401, 0, 0.7229], ["Se", "8j", 0.2413, 0.333, 0.7224]], "relaxed_in": "r²SCAN", "starting_structure": "a calculated one from the Alexandria database"}, "ground_state": {"method": "r²SCAN", "program": "our DFT code", "energy_above_hull_meV_per_atom": 15, "magnetic_order": "antiferromagnetic", "kind_of_order_is_decided_in_this_method": false}, "notes_on_the_results": {"notes": ["Part of Zr 4d lies far down, among the s bands, which pull its lower mark down to −9.7 eV, and can pull its centre too, which comes out at −4.03 eV, so neither is given as a value.", "Within 1.5 eV of the Fermi level the density of states, per eV and atom and averaged over about 0.1 eV, is highest (0.79) at +1.35 eV. Unaveraged, it is under 0.002, as in a gap or a very light band, from about −1.33 to −0.43 eV.", "The remaining notes are on the crystal's structure and ground state.", "The magnetic order is undecided, since the lowest states are too close to rank with confidence.", "The ground state's Fermi level lies about 0.4 eV above a gap of about 0.9 eV, with 2 electrons between them for every 24 atoms."]}, "run_times": {"this_property": ["Our DFT code, r²SCAN single point with density of states (24 atoms, 108 k-points, 720-point k-mesh for the density of states, spin-polarised): 3.0 min on 16 vCPUs (Intel Xeon)."]}}